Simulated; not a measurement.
{"formula": "Y2Au3Zn", "space_group": "Fmmm", "property": "orbital make-up of the electronic states", "method": {"name": "r²SCAN, with Löwdin's projections of the states", "program": "our DFT code", "known_error": "In our tests on 61 crystals, our DFT code and VASP agreed within 0.05 eV on a centre and 1 point on a share nine times in ten, but another choice of orbitals often changes a share by 10 to 60% of itself, and typically moves a centre by 0.1 eV, or by 0.3 for an early metal's d and 0.7 for a metal's p."}, "notes": ["Our DFT code projects the states on free atoms' orbitals, made orthogonal by Löwdin's method, and our own script averages over energy, so counts and shares are approximate.", "A shell's centre is the mean energy of the middle 80% of its filled states, over all its element's atoms, and its marks are the means around their 10% and 90% points. Its count includes its share of the bonds, so a formally empty shell has one too.", "In our tests against measurement (in arXiv:1505.05245 and arXiv:2007.11150), r²SCAN put the d states of Zn and Cd 1.6 to 3.2 eV too high.", "Energies are from the Fermi level, and states are counted down to −12 eV, or −17 for Y 4d and Zn 3d. A shell may have gaps between its marks, so its centre is a mean and needn't be a level. Weight in a distant band can pull a mark far out, and the centre too.", "Densities of states are of both spins, and are converged to about 5%, except beside narrow peaks and in dips. Those at the Fermi level are averaged over about 0.1 eV, so beside a steep edge they take in its tail.", "The d shell of Y is wide enough to take in part of the neighbours' states, so its weight in the filled states and at the Fermi level can be too high.", "These states are calculated without spin–orbit coupling, which would split Au 5d."], "caution": "Some of these results are doubtful; see the notes after them.", "structure": {"cell": {"a": 6.915, "b": 9.191, "c": 15.906}, "sites": [["Y", "8f", 0.25, 0.25, 0.25], ["Y", "8g", 0.2468, 0, 0], ["Au", "8i", 0, 0, 0.1723], ["Au", "16m", 0, 0.2394, 0.4136], ["Zn", "8i", 0, 0, 0.3329]], "relaxed_in": "r²SCAN", "starting_structure": "a calculated one from the Alexandria database"}, "values": {"filled_shells": {"Y 4d": {"electrons_per_atom": 2.2, "centre_eV": -2.62, "lower_mark_eV": -6.2, "upper_mark_eV": -0.2}, "Au 5d": {"electrons_per_atom": 9.6, "centre_eV": -4.88, "lower_mark_eV": -6.1, "upper_mark_eV": -3.6}, "Zn 3d": {"electrons_per_atom": 10.0, "centre_eV": -7.5, "lower_mark_eV": -7.7, "upper_mark_eV": -6.7}}, "states_at_the_fermi_level_per_eV_per_atom": 0.68, "mean_states_per_eV_per_atom_in_ranges_from_the_fermi_level": {"−1.5 to 0 eV": 0.43, "−0.3 to 0 eV": 0.57, "0 to 0.3 eV": 0.63, "0 to 1.5 eV": 0.6}, "shares_at_the_fermi_level_percent": {"Y 4d": 56, "Au 5d": 5, "the rest": 40}, "states_at_the_fermi_level_per_eV_per_atom_of_its_element": {"Y 4d": 1.13, "Au 5d": 0.062, "Zn 3d": 0.007}}, "ground_state": {"method": "r²SCAN", "program": "our DFT code", "energy_above_hull_meV_per_atom": 36, "magnetic_order": "none"}, "notes_on_the_results": {"notes": ["Within 1.5 eV of the Fermi level the density of states, per eV and atom and averaged over about 0.1 eV, is highest (0.76) at +1.20 eV. Within 1.5 eV of the Fermi level it is lowest (0.24) at −1.20 eV.", "The rest of the states lies in shells that aren't named, such as most elements' outer s, or in no orbital, as between the atoms. At the Fermi level it is so large that the named shells are a poor description. Most metals' empty p shells aren't projected on, so their neighbours' counts and shares take in part of that weight."]}, "run_times": {"this_property": ["Our DFT code, r²SCAN single point with density of states (12 atoms, 7×7×7 k-mesh, 13×13×13 k-mesh for the density of states): 69 s on 16 vCPUs (Intel Xeon)."]}}